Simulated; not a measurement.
{"formula": "Mn2Co2NiPtGa2", "space_group": "P-4m2", "property": "optical response and colour of a metal", "method": {"name": "r²SCAN", "program": "dft", "known_error": "In our tests on 21 metals, its reflectance near 633 nm missed the measured one by 4 percentage points in the median, but by 19 to 28 in copper, TiN and AuAl₂, and in an earlier test by 38 in VN."}, "notes": ["The spectrum is that of independent particles, without local fields or spin–orbit coupling. The free electrons' damping isn't calculated, but taken as 0.1 eV. The transitions between bands are smeared by 0.1 eV, and their lifetimes, which would smooth peaks and dips, are left out.", "A reflectance is a flat surface's at normal incidence, and the colour is that of its mirror reflection in daylight. They and ε are means over polarisations. The film is free-standing and has that mean ε, and the sunlight is AM1.5G. The sphere is far smaller than the wavelength, and a value for a range is a mean over photon energy. The dip is the lowest clear local minimum from 390 to 750 nm, and its place is only rough.", "These are the figures of the magnetic order that is given, and can change much with that order. The plasma energy and colour can be far off if the moments are false.", "The lowest plasmon is taken as the first energy at which ε₁ rises through zero with an ε₂ under 2, or under 5 if that zero is sharp. The strongest peak of energy loss can lie far higher. Over 8 eV ε₁ often grazes zero, so the plasmon can be many eV wide, and another zero could have counted. Its energy hasn't been tested against measurement.", "The remaining notes are on the crystal's structure and ground state.", "r²SCAN can give a metal moments that are too large, or that the real one lacks, and can choose the wrong order."], "structure": {"cell": {"a": 4.132, "c": 5.908}, "sites": [["Mn", "2g", 0, 0.5, 0.2384], ["Co", "1a", 0, 0, 0], ["Co", "1c", 0.5, 0.5, 0.5], ["Ni", "1b", 0.5, 0.5, 0], ["Pt", "1d", 0, 0, 0.5], ["Ga", "2g", 0, 0.5, 0.7613]], "relaxed_in": "r²SCAN", "starting_structure": "a calculated one from the Open Quantum Materials Database"}, "values": {"unscreened_plasma_energy_of_free_electrons_eV": 5.29, "polarisation_of_plasmon_and_onset": "none, as they are those of the mean ε", "lowest_plasmon_eV": 15.08, "interband_onset_eV": null, "reflectance_percent": {"450 nm": 45, "550 nm": 50, "633 nm": 48, "650 nm": 46}, "permittivity_at_633_nm": {"ε1": 10, "ε2": 19}, "dip_in_reflectance": {"wavelength_nm": 460, "reflectance_percent": 43}, "interband_ε2": {"0.5 eV": 21, "0.75 eV": 10, "1 eV": 7.6, "1.25 eV": 8.1, "1.5 eV": 9.8, "2 eV": 20, "3 eV": 15, "5 eV": 8.0}, "colour_CIELAB": {"L*": 76, "a*": -1, "b*": 5, "C*": 5}, "sunlight_absorbed_by_an_opaque_piece_percent": 48, "daylight_through_a_10_nm_film_percent": 24, "width_of_hyperbolic_range_eV": 0.0, "absorption_of_a_small_sphere_in_water_um2_per_um3": {"400 to 700 nm": 13, "700 to 1350 nm": 9.1}, "mean_interband_ε2_from_800_to_2500_nm": 10}, "ground_state": {"method": "r²SCAN", "program": "dft", "energy_above_hull_meV_per_atom": 0, "magnetic_order": "ferromagnetic"}, "notes_on_the_results": {"notes": ["The mean ε₁ first rises through zero at 1.30 eV, but with an ε₂ of 9.7 that is too damped to count as a plasmon. The lowest zero that is sharp, or has little loss, is the plasmon at 15.08 eV.", "Up to 8 eV, the mean ε₂ of the transitions between bands has a local peak of 21 at 2.1 eV. It is already over 1 at 0.3 eV, the lowest energy that is looked at, so no onset is given. A clear window, in which it stays under 1 just above the plasmon, is looked for only where the plasmon lies under 5 eV.", "At 633 nm, depending on the polarisation, it reflects 46% across c and 50% along c, a contrast of 4 points.", "Between 0.5 and 5 eV, a small sphere of it in water absorbs with its most prominent peak at 1.22 eV, where its cross-section for each volume is 14 μm² per μm³ and ε is −1.6 + 9.1i for the polarisation that absorbs most. By 5 eV that cross-section has risen further, to 61. The sphere's plasmon needs ε₁ near −3.5 and a small ε₂.", "From 4.26 eV to 4.46 eV, ε₁ is negative for one polarisation and positive for another, and that is the widest of several such stretches. But to count as hyperbolic it has to be larger in size than ε₂ in both, and no such range is 0.05 eV wide. Within that stretch it comes nearest at 4.32 eV, where ε is −0.22 + 11i across c and 0.21 + 10i along c."]}, "run_times": {"this_property": ["r²SCAN single point with independent-particle optics (8 atoms, 864 k-points, 135 bands, k·p interpolation between the k-points, spin-polarised): 4.6 min on 4 vCPUs (AMD EPYC)."]}}